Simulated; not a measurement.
{"formula": "HfZr4N5", "space_group": "I4/m", "property": "optical response and colour of a metal", "method": {"name": "r²SCAN", "program": "dft", "known_error": "In our tests on 21 metals, its reflectance near 633 nm missed the measured one by 4 percentage points in the median, but by 19 to 28 in copper, TiN and AuAl₂, and in an earlier test by 38 in VN."}, "notes": ["The spectrum is that of independent particles, without local fields or spin–orbit coupling. The free electrons' damping isn't calculated, but taken as 0.1 eV. The transitions between bands are smeared by 0.1 eV, and their lifetimes, which would smooth peaks and dips, are left out.", "A reflectance is a flat surface's at normal incidence, and the colour is that of its mirror reflection in daylight. They and ε are means over polarisations. The film is free-standing and has that mean ε, and the sunlight is AM1.5G. The sphere is far smaller than the wavelength, and a value for a range is a mean over photon energy.", "The lowest plasmon is taken as the first energy at which ε₁ rises through zero with an ε₂ under 2, or under 5 if that zero is sharp. The strongest peak of energy loss can lie far higher."], "values": {"unscreened_plasma_energy_of_free_electrons_eV": 7.96, "least_unscreened_plasma_energy_over_polarisations_eV": 7.63, "polarisation_of_plasmon_and_onset": "along c", "lowest_plasmon_eV": 3.29, "interband_onset_eV": null, "width_of_clear_window_above_plasmon_eV": 0.21, "reflectance_percent": {"450 nm": 82, "550 nm": 93, "633 nm": 95, "650 nm": 95}, "permittivity_at_633_nm": {"ε1": -15, "ε2": 1.6}, "interband_ε2": {"0.5 eV": 45, "0.75 eV": 11, "1 eV": 4.3, "1.25 eV": 2.1, "1.5 eV": 1.3, "2 eV": 0.71, "3 eV": 0.67, "5 eV": 3.5}, "plasmonic_quality_−ε1/ε2_at_633_nm": 9.5, "colour_CIELAB": {"L*": 97, "a*": -2, "b*": 8, "C*": 8}, "sunlight_absorbed_by_an_opaque_piece_percent": 10, "daylight_through_a_10_nm_film_percent": 65, "width_of_hyperbolic_range_eV": 0.0, "absorption_of_a_small_sphere_in_water_um2_per_um3": {"400 to 700 nm": 71, "700 to 1350 nm": 0.57}, "mean_interband_ε2_from_800_to_2500_nm": 8.4}, "structure": {"cell": {"a": 7.237, "c": 4.569}, "sites": [["Hf", "2a", 0, 0, 0], ["Zr", "8h", 0.2002, 0.4019, 0], ["N", "2b", 0, 0, 0.5], ["N", "8h", 0.0984, 0.7056, 0]], "relaxed_in": "r²SCAN", "starting_structure": "a calculated one from the Alexandria database"}, "ground_state": {"method": "r²SCAN", "program": "dft", "energy_above_hull_meV_per_atom": 30, "magnetic_order": "none"}, "notes_on_the_results": {"notes": ["The free electrons' plasma energy is 7.96 eV (7.6 across c and 8.6 along c). The plasmon is given for light polarised along c, where the crystal conducts best. With the transitions between bands, the lowest plasmon lies at 3.29 eV, where that polarisation's ε₁ rises through zero and ε₂, with the free electrons' part, is 0.97. By axis, the lowest plasmons are: 3.31 eV across c and 3.29 eV along c.", "For light polarised along c, the ε₂ of the transitions between bands is already over 1 at 0.3 eV, the lowest energy that is looked at, so no onset is given. But it falls under 1 higher up. Counting only energies below 5 eV, it stays there longest from 1.18 eV, and that stretch ends at 3.51 eV. It stays under 1 from the plasmon up to 3.51 eV, which is a clear window of 0.21 eV.", "Between 0.5 and 5 eV, a small sphere of it in water absorbs with its most prominent peak at 2.79 eV, where its cross-section for each volume is 319 μm² per μm³ and ε is −3.5 + 0.86i. The sphere's plasmon needs ε₁ near −3.5 and a small ε₂."]}, "run_times": {"this_property": ["r²SCAN single point with independent-particle optics (10 atoms, 500 k-points, 64 empty bands): 26 min on 4 vCPUs (AMD EPYC)."]}}